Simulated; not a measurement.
{"material": "amorphous Zr₆₁W₃₉", "family": "amorphous metals", "design": {"base": "Zr", "second": "W", "second_percent": 39, "third": null, "third_percent": 0, "fourth": null, "fourth_percent": 0}, "nominal_atomic_percent": {"W": 39.0, "Zr": 61.0}, "method": "One cell of this glass, which learned potentials quenched from the melt and DFT then relaxed. One cell's values scatter about the glass's. So fast a quench leaves more disorder than a real glass has, and the composition may really crystallise or unmix. VASP then calculated the cells in r²SCAN at one k-point, without spin. A cell counts as relaxed if no force is over 0.15 eV/Å. For the moduli, our DFT code relaxed the atoms of this cell further, to a tolerance of 0.01 eV/Å, in r²SCAN at one k-point, at VASP's volume and with spin treated as in VASP. No atom moved by more than 0.06 Å. Our DFT code then relaxed the atoms again under each of six strains, at ±1%. A cell gives no moduli if an atom then moves by over 0.15 Å. One k-point is coarse for a metal, so a finer mesh could move the moduli either way. The moduli are Voigt's averages, an upper bound. Neighbours are counted within the mean of their solid-angle shells, and their means are over the atoms. The mean bond length averages each kind of bond's median. The formation energy is from the elements' crystals and molecules, whose runs had their own cutoff and k-meshes, with no correction.", "check_against_measurements": {"summary": "Against measurements on amorphous metals, this method's mean error, and its root-mean-square error in a change, were: density 3% high and 9% (31 cases); Young's modulus 9% low and 17% (58 cases, and 2 with no value). Over amorphous materials of all sorts, they were 1% high and 2% for 50 bond lengths, and 1% high and 13% for 53 coordination numbers. No formation energy or thermal conductivity was compared. Magnetisations were compared almost only for alloys rich in Fe, Co and Ni. The spins start parallel, so a dilute alloy can keep a moment here and really be no ferromagnet, as Co₄₅Y₅₅ did, with 0.12 T. Moduli for which DFT relaxed the atoms under strain, as here, weren't compared with measurements. In those that were, a learned potential proposed how the atoms shift, which relaxes them less fully, and so gives stiffer values. So this record's method is probably further below measured moduli, on average, than that comparison shows.", "properties": {"density": {"bar": "missed, with an error in a change of 9%, against a bar of 5.5% and 80% for predicting no change", "least_change_taken_as_resolved": "10%"}, "Young's modulus": {"bar": "unchecked", "least_change_taken_as_resolved": "22%"}}}, "atoms_in_the_cell": {"W": 39, "Zr": 61}, "density_g_per_cm3": 10.351, "youngs_modulus_gpa": 80.298, "mean_coordination": 12.54, "mean_bond_length_angstrom": 3.073, "formation_energy_ev_per_atom": 0.205, "bulk_modulus_gpa": 128.921, "shear_modulus_gpa": 28.756, "failures": [], "structure_from_the_learned_potential": {"cubic_cell_side_angstrom": 12.687, "positions_angstrom": {"W": [[11.659, 7.862, 0.506], [9.894, 0.355, 6.727], [2.199, 1.82, 3.684], [1.018, 4.267, 3.644], [3.612, 10.33, 12.582], [9.991, 4.065, 9.616], [2.384, 0.211, 8.298], [1.588, 0.709, 10.822], [3.157, 5.853, 7.793], [6.985, 0.586, 10.647], [11.493, 10.33, 0.269], [9.85, 12.385, 4.037], [1.439, 12.563, 5.421], [4.455, 6.571, 5.554], [10.264, 6.775, 8.918], [1.382, 11.447, 12.593], [5.616, 6.998, 8.127], [10.352, 1.588, 2.115], [8.578, 1.222, 0.009], [4.165, 0.401, 10.994], [7.882, 3.281, 11.072], [9.262, 10.299, 5.845], [5.504, 9.666, 8.595], [10.647, 10.608, 8.054], [9.097, 7.746, 4.809], [0.95, 8.702, 11.708], [5.704, 10.793, 10.846], [3.451, 11.094, 6.325], [9.503, 11.761, 1.484], [11.748, 11.376, 5.497], [10.874, 2.852, 7.408], [7.634, 12.561, 5.737], [3.499, 4.212, 4.817], [8.889, 5.323, 3.981], [7.533, 5.281, 8.968], [11.126, 4.004, 2.715], [4.766, 1.916, 3.014], [5.644, 2.632, 9.899], [9.421, 5.098, 7.118]], "Zr": [[5.745, 2.505, 0.154], [8.929, 6.04, 11.47], [7.089, 5.82, 5.943], [11.351, 8.167, 6.363], [11.484, 4.92, 5.373], [3.364, 6.765, 0.159], [3.223, 8.583, 7.254], [6.2, 11.957, 0.705], [6.461, 6.02, 0.503], [5.308, 12.147, 4.393], [3.038, 6.561, 3.077], [6.8, 7.461, 3.294], [12.499, 0.695, 7.756], [1.158, 9.59, 4.592], [8.91, 11.29, 11.396], [7.519, 0.921, 2.81], [1.435, 9.08, 1.646], [10.452, 8.834, 10.589], [12.581, 12.047, 2.612], [5.058, 5.21, 10.513], [0.556, 8.11, 9.057], [1.483, 6.53, 5.704], [6.275, 9.435, 6.009], [12.327, 11.279, 10.182], [2.938, 2.85, 9.028], [12.052, 1.761, 4.615], [6.351, 2.468, 5.125], [5.149, 4.044, 7.443], [5.245, 12.675, 8.251], [0.804, 10.501, 7.399], [12.618, 2.873, 10.112], [3.93, 8.143, 10.406], [8.264, 3.685, 1.657], [1.378, 3.245, 6.455], [10.612, 3.445, 12.456], [4.178, 9.193, 4.019], [2.648, 3.154, 11.792], [10.748, 9.526, 3.143], [0.481, 2.308, 1.373], [7.946, 11.318, 8.463], [7.644, 10.41, 3.347], [2.021, 5.741, 10.297], [0.639, 5.477, 0.94], [3.276, 3.905, 1.75], [9.789, 6.392, 1.73], [12.295, 6.933, 3.382], [8.582, 9.013, 0.664], [12.519, 5.22, 8.156], [9.228, 2.713, 4.888], [5.435, 8.928, 0.911], [7.094, 8.184, 10.578], [3.753, 1.425, 6.039], [5.747, 4.683, 3.212], [11.554, 0.394, 12.389], [9.918, 1.098, 9.817], [3.231, 0.796, 0.904], [2.79, 10.681, 9.786], [11.908, 5.987, 11.003], [2.913, 11.571, 2.936], [8.334, 8.162, 7.729], [7.868, 2.291, 7.932]]}}, "structure_relaxed_by_dft": {"cubic_cell_side_angstrom": 12.688, "positions_angstrom": {"W": [[11.783, 7.792, 0.495], [9.86, 0.378, 6.727], [2.111, 1.867, 3.644], [0.984, 4.301, 3.693], [3.59, 10.357, 12.563], [10.045, 3.979, 9.614], [2.372, 0.338, 8.188], [1.666, 0.665, 10.735], [3.204, 5.759, 7.649], [7.01, 0.62, 10.627], [11.49, 10.288, 0.321], [9.832, 12.398, 4.071], [1.364, 12.615, 5.429], [4.422, 6.611, 5.551], [10.242, 6.741, 8.969], [1.338, 11.473, 12.602], [5.581, 6.968, 8.248], [10.351, 1.58, 2.145], [8.597, 1.168, 0.027], [4.223, 0.492, 10.939], [7.978, 3.288, 11.125], [9.222, 10.296, 5.891], [5.512, 9.665, 8.598], [10.671, 10.584, 8.097], [9.02, 7.804, 4.862], [1.006, 8.733, 11.659], [5.667, 10.835, 10.768], [3.487, 11.062, 6.185], [9.516, 11.717, 1.506], [11.708, 11.377, 5.51], [10.843, 2.854, 7.383], [7.58, 12.544, 5.753], [3.485, 4.188, 4.782], [8.666, 5.381, 3.995], [7.507, 5.279, 9.078], [11.145, 4.016, 2.701], [4.708, 1.806, 2.949], [5.692, 2.7, 9.98], [9.355, 5.081, 7.166]], "Zr": [[5.747, 2.496, 0.171], [8.999, 6.014, 11.555], [7.004, 5.861, 6.033], [11.34, 8.163, 6.387], [11.349, 5.023, 5.311], [3.262, 6.785, 0.134], [3.201, 8.588, 7.269], [6.134, 12.006, 0.685], [6.458, 5.995, 0.615], [5.434, 12.009, 4.179], [3.098, 6.526, 3.031], [6.633, 7.464, 3.35], [12.44, 0.623, 7.764], [1.17, 9.698, 4.594], [8.864, 11.204, 11.401], [7.543, 0.957, 2.778], [1.5, 9.174, 1.662], [10.516, 8.791, 10.68], [12.578, 12.063, 2.62], [5.04, 5.241, 10.612], [0.454, 8.116, 8.987], [1.463, 6.609, 5.671], [6.249, 9.433, 6.058], [12.298, 11.249, 10.243], [2.998, 2.861, 9.053], [11.984, 1.785, 4.657], [6.344, 2.395, 5.143], [5.234, 3.931, 7.477], [5.265, 0.052, 8.142], [0.83, 10.515, 7.41], [12.684, 2.855, 10.055], [3.95, 8.193, 10.436], [8.309, 3.721, 1.572], [1.365, 3.205, 6.451], [10.697, 3.387, 12.456], [4.138, 9.174, 3.969], [2.566, 3.252, 11.793], [10.759, 9.518, 3.193], [0.476, 2.249, 1.395], [7.965, 11.405, 8.451], [7.711, 10.382, 3.34], [2.086, 5.816, 10.165], [0.645, 5.374, 0.988], [3.282, 3.897, 1.709], [9.879, 6.365, 1.838], [12.45, 7.001, 3.371], [8.679, 8.917, 0.708], [12.498, 5.211, 8.069], [9.194, 2.741, 4.868], [5.513, 8.96, 0.878], [7.133, 8.201, 10.634], [3.768, 1.323, 5.841], [5.778, 4.557, 3.281], [11.554, 0.376, 12.383], [9.924, 1.022, 9.844], [3.151, 0.8, 0.836], [2.83, 10.776, 9.766], [12.0, 5.964, 10.951], [2.913, 11.685, 3.015], [8.316, 8.17, 7.799], [7.874, 2.27, 7.975]]}}, "run_times": ["tight r²SCAN relaxation in our DFT code, 6 runs (100 atoms): 34 to 219 s each on 16 vCPUs (AMD EPYC).", "r²SCAN relaxations in our DFT code at a strain of each sign, 31 runs (100 atoms): 53 to 161 s each on 16 vCPUs (AMD EPYC, Intel Xeon)."]}